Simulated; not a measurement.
{"formula": "BaInSn", "space_group": "Imm2", "property": "Bader charges", "method": {"name": "r²SCAN, with Bader's analysis of the density", "program": "our DFT code", "known_error": "In our tests on over 100 crystals, our DFT code's and VASP's mean charges of an element differed by 0.01 e in the median, and by about 0.3 e at most, in perchlorates, where our DFT code's match a calculation with all the electrons."}, "notes": ["A Bader charge is not an oxidation state: in a salt it's usually smaller, and in an alloy it also counts how the atoms share the space.", "Our own script averages the atoms' charges, and gives any maximum of the density on a bond between two like atoms of a non-metal or metalloid to those atoms.", "Electrons between the atoms, as in an electride, count as an atom's unless the density has a maximum there.", "The values leave out spin–orbit coupling."], "caution": "The crystal's structure or ground state is in some doubt; see the notes after the results.", "structure": {"cell": {"a": 4.891, "b": 10.005, "c": 8.531}, "sites": [["Ba", "2a", 0, 0, 0], ["Ba", "2b", 0, 0.5, 0.049], ["In", "4d", 0, 0.1859, 0.3472], ["Sn", "4d", 0, 0.249, 0.6813]], "relaxed_in": "r²SCAN", "starting_structure": "a calculated one from the Alexandria database"}, "values": {"mean_charges_e": {"Ba": 1.23, "In": -0.25, "Sn": -0.97}, "mean_basin_volumes_Å3": {"Ba": 30.9, "In": 31.8, "Sn": 41.7}}, "ground_state": {"method": "r²SCAN", "program": "our DFT code", "energy_above_hull_meV_per_atom": 31, "magnetic_order": "none"}, "notes_on_the_results": {"notes": ["The remaining notes are on the crystal's structure and ground state.", "The crystal lies 31 meV per atom above another structure of this formula, one from OQMD in space group P6_3/mmc."]}, "run_times": {"this_property": ["Our DFT code, r²SCAN single point with Bader charges (6 atoms, 500 k-points): 48 s on 4 vCPUs (Intel Xeon)."]}}